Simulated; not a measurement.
{"formula": "La2Ni2Te", "space_group": "P-6m2", "property": "plasma frequency and Fermi velocity", "method": {"name": "r²SCAN+rVV10", "program": "The DFT code and BoltzTraP2 26.3.1", "known_error": "In our tests on 28 metals, its plasma frequencies missed the measured ones by 13% in the median and were mostly too high, most of all in the magnets Fe and FeSn, at 1.7 and 2.6 times the measured."}, "notes": ["BoltzTraP2 interpolated the bands from 150 irreducible k-points. The sums over the Fermi surface are at 300 K, without spin–orbit coupling. The plasma frequency is Drude's, unscreened. All electrons are taken to have one mean free path λ, which isn't calculated. Correlations that make electrons heavier are left out."], "values": {"plasma_frequency_eV": 2.2, "rms_fermi_velocity_1e5_m_per_s": 2.26, "resistivity_times_mean_free_path_1e-16_ohm_m2": 24.6, "lowest_plasma_frequency_eV": 1.27, "highest_plasma_frequency_eV": 2.54, "resistivity_times_mean_free_path_along_best_axis_1e-16_ohm_m2": 19.1, "resistivity_times_mean_free_path_along_worst_axis_1e-16_ohm_m2": 58.5}, "structure": {"cell": {"a": 4.153, "c": 8.343}, "sites": [["La", "2g", 0, 0, 0.2272], ["Ni", "1c", "1/3", "2/3", 0], ["Ni", "1e", "2/3", "1/3", 0], ["Te", "1d", "1/3", "2/3", 0.5]], "relaxed_in": "r²SCAN+rVV10", "starting_structure": "a calculated one, made by putting other elements into a structure from the Materials Project or the Crystallography Open Database and relaxing it with the learned potential PET-OMat"}, "ground_state": {"method": "r²SCAN+rVV10", "program": "dft", "energy_above_hull_meV_per_atom": 55, "magnetic_order": "none"}, "notes_on_the_results": {"notes": ["The plasma frequency is 2.54 eV in the ab plane and 1.27 along c, with a root mean square of 2.20. On their own k-mesh, these sums have 0.90 states per eV and atom at the Fermi level.", "The resistivity times λ is 19.1 × 10⁻¹⁶ Ω m² in the ab plane and 58.5 along c, with a harmonic mean of 24.6."]}, "run_times": {"this_property": ["r²SCAN+rVV10 single point with band energies, 2 runs (5 atoms, 500 k-points): 17 s (bands at 64 k-points) and 21 s (bands at 150 k-points) on 4 vCPUs (AMD EPYC).", "r²SCAN+rVV10 single point with band energies (5 atoms, 500 k-points, bands at 320 k-points): 13 s on 16 vCPUs (AMD EPYC).", "BoltzTraP2, band interpolation and Boltzmann transport, 2 runs (5 atoms, 3 bands): 3 s (64 irreducible k-points) and 3 s (150 irreducible k-points) on 4 vCPUs (AMD EPYC).", "Together these used 6.4 vCPU-minutes."]}}